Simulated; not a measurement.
{"formula": "AuIn2PuO8", "space_group": "C2/m", "property": "Bader charges", "method": {"name": "r²SCAN+U (U = 1 eV on Pu), with Bader's analysis of the density", "program": "our DFT code", "known_error": "In our tests on over 100 crystals, our DFT code's and VASP's mean charges of an element differed by 0.01 e in the median, and by about 0.3 e at most, in perchlorates, where our DFT code's match a calculation with all the electrons."}, "notes": ["Sites are numbered by element in the order of the structure's list, and are given only where an element's atoms differ by 0.05 e or more.", "A Bader charge is not an oxidation state: in a salt it's usually smaller, and in an alloy it also counts how the atoms share the space.", "Our own script averages the atoms' charges, and gives any maximum of the density on a bond between two like atoms of a non-metal or metalloid to those atoms.", "The values leave out spin–orbit coupling.", "The remaining notes are on the crystal's structure and ground state.", "r²SCAN+U can choose the wrong magnetic order, or give one to a crystal that really has none."], "caution": "The crystal's structure or ground state is in some doubt; see the notes after the results.", "structure": {"cell": {"a": 7.211, "b": 6.665, "c": 6.757, "beta": 97.12}, "sites": [["Au", "2a", 0, 0, 0], ["In", "4i", 0.4677, 0, 0.2383], ["Pu", "2c", 0, 0, 0.5], ["O", "4g", 0, 0.3009, 0], ["O", "4h", 0, 0.3034, 0.5], ["O", "4i", 0.1721, 0, 0.2525], ["O", "4i", 0.2121, 0, 0.6762]], "relaxed_in": "r²SCAN+U (U = 1 eV on Pu)", "starting_structure": "a calculated one from the Alexandria database"}, "values": {"mean_charges_e": {"Au": 1.26, "In": 2.03, "Pu": 2.82, "O": -1.02}, "charges_of_unlike_sites_e": {"O1": -1.11, "O2": -1.06, "O3": -1.02, "O4": -0.88}, "mean_basin_volumes_Å3": {"Au": 17.0, "In": 12.2, "Pu": 13.0, "O": 13.3}}, "ground_state": {"method": "r²SCAN+U", "program": "our DFT code", "energy_above_hull_meV_per_atom": 125, "magnetic_order": "antiferromagnetic"}, "notes_on_the_results": {"notes": ["The remaining notes are on the crystal's structure and ground state.", "The ground state's moments on plutonium are the spins alone, without the orbital moments that spin–orbit coupling brings. The real moments on plutonium, and their order, may be quite different, or they may vanish."]}, "run_times": {"this_property": ["Our DFT code, r²SCAN+U single point with Bader charges (24 atoms, 128 k-points, spin-polarised): 34 s on 16 vCPUs (AMD EPYC)."]}}